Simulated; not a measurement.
{"formula": "Sc12Co6Al", "space_group": "Im-3", "property": "Bader charges", "method": {"name": "r²SCAN, with Bader's analysis of the density", "program": "our DFT code", "known_error": "In our tests on over 100 crystals, our DFT code's and VASP's mean charges of an element differed by 0.01 e in the median, and by about 0.3 e at most, in perchlorates, where our DFT code's match a calculation with all the electrons."}, "notes": ["A Bader charge is not an oxidation state: in a salt it's usually smaller, and in an alloy it also counts how the atoms share the space.", "Our own script averages the atoms' charges, and gives any maximum of the density on a bond between two like atoms of a non-metal or metalloid to those atoms.", "Electrons between the atoms, as in an electride, count as an atom's unless the density has a maximum there.", "The remaining notes are on the crystal's structure and ground state.", "r²SCAN puts the magnetic metals Cr, Fe and Co too low in energy beside many of their compounds, so one that has been made can seem unstable, most of all where that element is among its competing phases.", "r²SCAN can give a metal moments that are too large, or that the real one lacks, and can choose the wrong order."], "values": {"mean_charges_e": {"Sc": 1.25, "Co": -1.89, "Al": -2.6}, "mean_basin_volumes_Å3": {"Sc": 13.9, "Co": 24.0, "Al": 39.7}, "electrons_outside_the_atoms_per_formula_unit": 1.08}, "structure": {"cell": {"a": 8.96}, "sites": [["Sc", "24g", 0, 0.1942, 0.295], ["Co", "12e", 0.1198, 0, 0.5], ["Al", "2a", 0, 0, 0]], "relaxed_in": "r²SCAN", "starting_structure": "a calculated one from the Alexandria database"}, "ground_state": {"method": "r²SCAN", "program": "our DFT code", "energy_above_hull_meV_per_atom": 55, "magnetic_order": "ferrimagnetic"}, "notes_on_the_results": {"notes": ["The density has maxima away from the nuclei, whose 1.08 electrons per formula unit belong to no atom.", "The basins leave out 3% of the cell, where the density is under 0.001 electrons per bohr³ or belongs to no atom."]}, "run_times": {"this_property": ["Our DFT code, r²SCAN single point with Bader charges (19 atoms, 256 k-points, spin-polarised): 62 s on 16 vCPUs (AMD EPYC)."]}}